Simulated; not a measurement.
{"formula": "Sc13Zr3", "space_group": "Amm2", "property": "electric field gradients and quadrupole couplings", "method": {"name": "r²SCAN", "program": "dft", "known_error": "In our tests on 74 crystals, none a known magnet or with a U, 83 quadrupole couplings lay typically 10% from the measured ones, but small ones can be far off, and in four salts with nearly degenerate d orbitals Fe's Mössbauer splittings were mostly 1.6 to 3 times too large."}, "notes": ["The gradients are for atoms at rest. Vzz is the tensor's principal value of largest size. A coupling is the size of eQVzz/h, for the isotope's tabulated quadrupole moment Q (Stone, IAEA, INDC(NDS)-0833, 2021). A site's number counts its element's sites in the structure's order.", "The gradients are those of the magnetic state, whose order, uneven filling of the orbitals or slight distortion can give a site a gradient or an asymmetry that the structure's symmetry forbids. Where it makes a site's atoms differ, the largest is given. An NQR line leaves out the hyperfine field of that order, which would split it.", "The remaining notes are on the crystal's structure and ground state.", "r²SCAN can give a metal moments that are too large, or that the real one lacks, and can choose the wrong order."], "caution": "Some of these results are doubtful; see the notes after them.", "structure": {"cell": {"a": 6.584, "b": 10.505, "c": 11.369}, "sites": [["Sc", "2a", 0, 0, -0.0004], ["Sc", "2a", 0, 0, 0.4973], ["Sc", "2b", 0.5, 0, 0], ["Sc", "4c", 0.2515, 0, 0.748], ["Sc", "4d", 0, 0.2433, 0.1672], ["Sc", "4e", 0.5, 0.2459, 0.1647], ["Sc", "8f", 0.2526, 0.2431, 0.415], ["Zr", "2b", 0.5, 0, 0.4984], ["Zr", "4c", 0.2522, 0, 0.248]], "relaxed_in": "r²SCAN", "starting_structure": "a guess, made by putting other elements into another crystal's structure, and relaxing or resizing it with learned potentials"}, "values": {"sites": {"Sc1": {"Vzz_1e21_V_per_m2": -1.33, "asymmetry": 0.51, "Vzz_axis": "along c", "isotope": "45Sc", "quadrupole_coupling_size_MHz": 7.1, "highest_NQR_line_MHz": 1.48}, "Sc2": {"Vzz_1e21_V_per_m2": -2.36, "asymmetry": 0.93, "Vzz_axis": "along a (towards a neighbouring Zr)", "isotope": "45Sc", "quadrupole_coupling_size_MHz": 12.6, "highest_NQR_line_MHz": 2.44}, "Sc3": {"Vzz_1e21_V_per_m2": -1.43, "asymmetry": 0.17, "Vzz_axis": "along c", "isotope": "45Sc", "quadrupole_coupling_size_MHz": 7.61, "highest_NQR_line_MHz": 1.63}, "Sc4": {"Vzz_1e21_V_per_m2": -0.37, "asymmetry": 0.27, "Vzz_axis": "at 23° to its shortest bond (to Zr)", "isotope": "45Sc", "quadrupole_coupling_size_MHz": 1.96, "highest_NQR_line_MHz": 0.418}, "Sc5": {"Vzz_1e21_V_per_m2": 0.6, "asymmetry": 0.72, "Vzz_axis": "towards a neighbouring Sc", "isotope": "45Sc", "quadrupole_coupling_size_MHz": 3.21, "highest_NQR_line_MHz": 0.65}, "Sc6": {"Vzz_1e21_V_per_m2": 0.82, "asymmetry": 0.82, "Vzz_axis": "towards a neighbouring Sc", "isotope": "45Sc", "quadrupole_coupling_size_MHz": 4.34, "highest_NQR_line_MHz": 0.862}, "Sc7": {"Vzz_1e21_V_per_m2": 0.58, "asymmetry": 0.74, "Vzz_axis": "towards a neighbouring Sc", "isotope": "45Sc", "quadrupole_coupling_size_MHz": 3.1, "highest_NQR_line_MHz": 0.626}, "Zr1": {"Vzz_1e21_V_per_m2": 3.44, "asymmetry": 0.57, "isotope": "91Zr", "quadrupole_coupling_size_MHz": 14.6, "highest_NQR_line_MHz": 4.16}, "Zr2": {"Vzz_1e21_V_per_m2": 5.8, "asymmetry": 0.41, "isotope": "91Zr", "quadrupole_coupling_size_MHz": 24.7, "highest_NQR_line_MHz": 7.17}}}, "ground_state": {"method": "r²SCAN", "program": "dft", "energy_above_hull_meV_per_atom": 7, "magnetic_order": "ferromagnetic"}, "notes_on_the_results": {"notes": ["At Zr1 and Zr2, a coarser mesh of k-points may change the gradient by up to a quarter, or by 0.04 × 10²¹ V/m² where it is small.", "Where the asymmetry is near 1, Vzz's sign and axis say little.", "The remaining notes are on the crystal's structure and ground state.", "Learned potentials relaxed some other structures of this formula and put them higher, and DFT didn't calculate them, so one may still be lower."]}, "run_times": {"this_property": ["r²SCAN single point with electric field gradients, 2 runs (16 atoms, spin-polarised): 2.0 min (250 k-points) and 3.2 min (480 k-points) on 16 vCPUs (AMD EPYC)."]}}